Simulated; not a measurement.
{"formula": "Ra2Ni(OH)6", "space_group": "P2_1/c", "property": "magnetic ordering temperature, exchange couplings and magnons", "method": {"name": "r²SCAN+U (U = 2.4 eV on Ni) fit to collinear orders' energies, with a classical Monte Carlo", "program": "The DFT code and UppASD 6.0.2", "known_error": "On oxides and fluorides with a U it was mostly too low, and came within a quarter of the measured ordering temperature for 7 of 9 in our first test but only 1 of 11 in a second, where it gave 0.1 to 2 times the measured one, and it was far too high for a ferromagnetic iodide."}, "notes": ["These values belong to the calculated collinear order, which may well not be the real one, and another order would have others.", "The couplings are from the energies of collinear orders, with the relaxed crystal held. 17 runs were made, in cells of up to 60 atoms. The k-meshes have 16 to 36 points.", "The model leaves out anisotropy, which can hold a collinear order against a small gain.", "The Curie–Weiss temperature is much rougher than an ordering temperature, and can have the wrong sign where couplings compete.", "A coupling's neighbours are the number of such pairs that an atom of its first site has, on average.", "With the same couplings, quantum spins S would have mean-field and Curie–Weiss temperatures (S + 1)/S times as large as these classical ones.", "With a U the couplings and magnons may still be too strong. Classical spins order too low, which can hide that in the temperature.", "The values leave out spin–orbit coupling.", "The remaining notes are on the crystal's structure and ground state.", "Nearly all the compounds of Ra from which the hull is built are copies of like elements' compounds, so a missing competing phase is likelier than usual.", "In our tests on oxides of divalent Mn or Ni, the gap in r²SCAN with a U was mostly too narrow, by up to 1.8 eV.", "r²SCAN+U can choose the wrong magnetic order, or give one to a crystal that really has none."], "caution": "Some of these results are doubtful; see the notes after them.", "values": {"neel_temperature_K": null, "mean_field_temperature_K": null, "curie_weiss_temperature_K": -9.5, "model_keeps_the_order": false, "magnon_bandwidth_meV": null, "mean_spins_with_what_they_induce_μB": {"Ni": 2.0}, "chief_couplings": [{"pair": "Ni–Ni", "distance_Å": 5.93, "neighbours": 4, "spins": "opposed", "J_meV": -0.35}, {"pair": "Ni–Ni", "distance_Å": 6.1, "neighbours": 2, "spins": "parallel", "J_meV": -0.25}, {"pair": "Ni–Ni", "distance_Å": 6.21, "neighbours": 4, "spins": "opposed", "J_meV": -0.1}, {"pair": "Ni–Ni", "distance_Å": 6.5, "neighbours": 2, "spins": "parallel", "J_meV": -0.08}, {"pair": "Ni–Ni", "distance_Å": 8.25, "neighbours": 2, "spins": "parallel", "J_meV": -0.01}]}, "structure": {"cell": {"a": 6.498, "b": 6.098, "c": 10.183, "beta": 126.04}, "sites": [["Ra", "4e", 0.2697, 0.0211, 0.7623], ["Ni", "2a", 0, 0, 0], ["O", "4e", 0.1778, -0.0075, 0.2565], ["O", "4e", 0.2522, 0.7525, 0.0365], ["O", "4e", 0.2847, 0.2238, 0.0404], ["H", "4e", 0.243, 0.167, 0.4594], ["H", "4e", 0.2379, 0.6793, 0.9471], ["H", "4e", 0.36, 0.5257, 0.8192]], "relaxed_in": "r²SCAN+U (U = 2.4 eV on Ni)", "starting_structure": "a guess, made by putting other elements into another crystal's structure, with its cell estimated from like compounds, by learned potentials and a fit to DFT's volumes"}, "ground_state": {"method": "r²SCAN+U", "program": "dft", "energy_above_hull_meV_per_atom": 0, "magnetic_order": "antiferromagnetic"}, "notes_on_the_results": {"notes": ["They are fitted to E = −Σ J e·e over pairs of unit vectors, so a positive J favours parallel spins. There are 6 couplings, out to 8.9 Å, which take in those of longer bonds. Of the couplings, 1 is too small to tell from none, and taken as none. The fit has no separate term for one bond within that reach, at 8.91 Å, so its coupling is either missing or taken in by others. The fit misses the energies by 0.00 meV per spin, where those energies span 1.8 meV per spin.", "All of one atom's couplings add up to: Ni +1.08 meV. In such a sum each counts as positive where it favours this order. In the model, parallel spins lie 1.8 meV per spin above this order, with the structure held.", "Cooled in UppASD, the model ends in a spiral or canted state, 0.01 meV per spin below this order. That gain is 1.5% of the cooled state's energy. In that state the Ni–Ni pairs at 5.93 Å that are opposed in this order have a mean cosine of −0.87, and the Ni–Ni pairs at 6.10 Å that are parallel in this order have a mean cosine of +0.50.", "In a classical Monte Carlo (UppASD) the cooled state orders at 1.8 K, against 4.3 K in mean field. Since that state isn't the collinear order that was calculated, neither of its temperatures is given as a value."]}, "run_times": {"this_property": ["r²SCAN+U single point, 17 runs (spin-polarised): from 34 s (30 atoms, 36 k-points) to 2.0 min (60 atoms, 18 k-points) on 16 vCPUs, summing to 24 min.", "UppASD, classical Heisenberg Monte Carlo temperature scan with the model's ground state (2 spins and 14 couplings per cell, supercells of some thousands of spins): 41 s on 16 vCPUs (AMD EPYC).", "Together these used 6.5 vCPU-hours."]}}